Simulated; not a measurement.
{"formula": "EuYIn2", "space_group": "P4/mmm", "property": "optical response and colour of a metal", "method": {"name": "r²SCAN", "program": "dft", "known_error": "In our tests on 21 metals, its reflectance near 633 nm missed the measured one by 4 percentage points in the median, but by 19 to 28 in copper, TiN and AuAl₂, and in an earlier test by 38 in VN."}, "notes": ["The spectrum is that of independent particles, without local fields or spin–orbit coupling. The free electrons' damping isn't calculated, but taken as 0.1 eV. The transitions between bands are smeared by 0.1 eV, and their lifetimes, which would smooth peaks and dips, are left out.", "A reflectance is a flat surface's at normal incidence, and the colour is that of its mirror reflection in daylight. They and ε are means over polarisations. The film is free-standing and has that mean ε, and the sunlight is AM1.5G. The sphere is far smaller than the wavelength, and a value for a range is a mean over photon energy.", "The lowest plasmon is taken as the first energy at which ε₁ rises through zero with an ε₂ under 2, or under 5 if that zero is sharp. The strongest peak of energy loss can lie far higher. Over 8 eV ε₁ often grazes zero, so the plasmon can be many eV wide, and another zero could have counted. Its energy hasn't been tested against measurement.", "The remaining notes are on the crystal's structure and ground state.", "r²SCAN puts Eu's filled 4f levels too high, which narrows the gap of a compound of divalent Eu or closes it, and its volume can be 5% too small.", "A non-collinear magnetic order, of which none was calculated, may be lower.", "r²SCAN can choose the wrong magnetic order in a metal."], "caution": "Some of these results are doubtful; see the notes after them.", "structure": {"cell": {"a": 3.839, "c": 7.694}, "sites": [["Eu", "1a", 0, 0, 0], ["Y", "1b", 0, 0, 0.5], ["In", "2h", 0.5, 0.5, 0.2675]], "relaxed_in": "r²SCAN", "starting_structure": "a calculated one from the Alexandria database"}, "values": {"unscreened_plasma_energy_of_free_electrons_eV": 3.48, "polarisation_of_plasmon_and_onset": "across c", "lowest_plasmon_eV": 11.82, "interband_onset_eV": null, "reflectance_percent": {"450 nm": 62, "550 nm": 62, "633 nm": 56, "650 nm": 56}, "permittivity_at_633_nm": {"ε1": 1.3, "ε2": 25}, "interband_ε2": {"0.5 eV": 27, "0.75 eV": 41, "1 eV": 26, "1.25 eV": 24, "1.5 eV": 26, "2 eV": 25, "3 eV": 9.9, "5 eV": 5.1}, "colour_CIELAB": {"L*": 82, "a*": -4, "b*": 0, "C*": 4}, "sunlight_absorbed_by_an_opaque_piece_percent": 42, "daylight_through_a_10_nm_film_percent": 18, "width_of_hyperbolic_range_eV": null, "absorption_of_a_small_sphere_in_water_um2_per_um3": {"400 to 700 nm": 16, "700 to 1350 nm": 5.0}, "mean_interband_ε2_from_800_to_2500_nm": 29}, "ground_state": {"method": "r²SCAN", "program": "dft", "energy_above_hull_meV_per_atom": 4, "magnetic_order": "antiferromagnetic", "kind_of_order_is_decided_in_this_method": false}, "notes_on_the_results": {"notes": ["The free electrons' plasma energy is 3.48 eV (3.7 across c and 2.9 along c). The plasmon is given for light polarised across c, where the crystal conducts best. That polarisation's ε₁ first rises through zero at 0.89 eV, but with an ε₂ of 27 that is too damped to count as a plasmon. The lowest zero that is sharp, or has little loss, is the plasmon at 11.82 eV.", "Up to 8 eV, the mean ε₂ of the transitions between bands has a local peak of 42 at 0.7 eV. For light polarised across c, the ε₂ of the transitions between bands is already over 1 at 0.3 eV, the lowest energy that is looked at, so no onset is given. A clear window, in which it stays under 1 just above the plasmon, is looked for only where the plasmon lies under 5 eV.", "The absorption of a small sphere of it in water has no strong, clear peak between 0.5 and 5 eV, but rises to 94 μm² per μm³ by 5 eV. The sphere's plasmon needs ε₁ near −3.5 and a small ε₂.", "From 0.39 eV to 0.78 eV, ε₁ is negative for one polarisation and positive for another, and that is the widest of several such stretches. But to count as hyperbolic it has to be larger in size than ε₂ in both, and no such range is 0.05 eV wide. Within that stretch it comes nearest at 0.51 eV, where ε is −18 + 34i across c and 23 + 41i along c.", "These are the figures of the magnetic order that is given, and can change much with that order. The plasma energy and colour can be far off if the moments are false. Its magnetic order, with its orbitals, has less symmetry than the structure, and so adds to any difference between polarisations. Domains, or warmth, would average that part out. r²SCAN misplaces the f levels of Eu, so the transitions from or to them are unreliable.", "The order of its spins splits polarisations that the structure makes alike, so its contrast between polarisations and any hyperbolic range may owe something to that order, and aren't given as values.", "The remaining notes are on the crystal's structure and ground state.", "Learned potentials relaxed some other structures of this formula and put them higher, and DFT didn't calculate them, so one may still be lower.", "The magnetic order is undecided, since the lowest states are too close to rank with confidence.", "In its magnetic order, a distortion strains the crystal by up to 0.4%, which is averaged out in the structure that is given."]}, "run_times": {"this_property": ["r²SCAN single point with independent-particle optics (8 atoms, 864 k-points, 152 bands, k·p interpolation between the k-points, spin-polarised): 3.2 min on 16 vCPUs (Intel Xeon)."]}}